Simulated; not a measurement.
{"subject": "Segregation of Ni in place of Si to the coincidence interface of Si-terminated NiSi2(111) with Ta-terminated WC-type TaN(0001)", "series": ["Guests in place of Si at the coincidence interface of Si-terminated NiSi2(111) with Ta-terminated WC-type TaN(0001), in which the guest changes", "Ni in place of Si at the interfaces of NiSi2 (fluorite), in which the other material or the faces that meet changes"], "method": "Plane-wave PAW r²SCAN, at a cutoff of 510 eV, with no spin–orbit coupling, zero-point energy or entropy. The periodic cell has 189 sites and one guest for every 0.88 nm² of the interface, 10.1 Å from its images. Its size is fixed, and its second interface, whose atoms are held, is 16.1 Å away across the NiSi2. The learned potential PET-MAD proposed forms at the interface from 48 starts. r²SCAN relaxed 7 of those forms, mostly the likeliest to be lowest. The perfect crystal, in a cell of 96 sites, was searched likewise. A guest beside a vacancy wasn't tried, and a large one may lie lower there. Nor was it tried on the sites of the TaN or inside that, where it may lie lower. Relaxations ran to 0.015 eV/Å, looser than the program's default, on 4 k-points with a Gaussian smearing of 0.25 eV. Each energy is a single point on 24 k-points, at a smearing of 0.15 eV, with a search for lower electronic states, extrapolated to no smearing. In those the program solves a few k-points and interpolates to the rest, which isn't its default, and the search's trials take a coarser mesh. The other cells' meshes are about as dense. The other methods are such single points on r²SCAN's lowest structures, scaled to their own volume of NiSi2: PBEsol (480 eV, lengths × 1.0007) and RPBE (480 eV, lengths × 1.0174). Neighbours are an element's atoms up to 1.25 times as far as its nearest. A segregation energy is a form's energy less that of the guest's lowest form in the perfect crystal, so a negative one means that the interface binds it. Whether the guest would dissolve or precipitate isn't tested.", "known_errors": "In our tests on 6 cases at interfaces, twice the area moved the lowest segregation energy by 0.04 eV on average (8% of the mean size, and at most 0.11 eV), and the change in the work of separation by 0.07 eV on average (8% of the mean size, and at most 0.18 eV). Harder searches on other potentials found a form over 0.05 eV lower, in the bulk or at the interface, in none of 20 random cases, and on the faces in 4 of 20. None of those tests had a compound wire or SiO2. ", "lab_check": "Too few measurements could be compared to pass or fail our segregation energies at interfaces. Against the only one, a loosely measured enthalpy at Al's interface with Al₂O₃, r²SCAN bound the guest too weakly, by 57% of the measured size.", "clean_interface": {"method": "r²SCAN", "surface_cells_of_wire_and_partner": [7, 12], "angle_between_their_shortest_lattice_vectors_deg": 10.9, "wire_strain_percent": 0, "partner_principal_strains_percent": [-1.0, -1.0], "wire_thickness_A": 16.1, "partner_thickness_A": 10.9, "wire_atoms_in_a_full_layer": 21, "wire_atoms_added_at_the_interface": 0, "wires_outer_layers": [{"atoms": 21, "spacing_from_the_partners_first_layer_A": 2.84}], "pairs_across_the_interface": {"Ni-N": {"shortest_A": 4.12}, "Ni-Ta": {"shortest_A": 3.01, "within_3.53_A": {"pairs_per_nm2": 13.7, "mean_A": 3.1}}, "Si-N": {"shortest_A": 3.57}, "Si-Ta": {"shortest_A": 2.47, "within_3.37_A": {"pairs_per_nm2": 30.7, "mean_A": 2.84}}}, "a_layer_of_the_wire": "It has 3 planes, over which its values are means. The outermost plane is 2.12 Å from the partner's first layer.", "work_of_separation_J_m2": 3.55, "work_of_adhesion_against_a_perfect_face_J_m2": 3.55, "work_of_parting_one_layer_within_the_wire_J_m2": 2.13, "found_by": "learned potentials' searches over translations and the number of the wire's formula units, with the lowest forms relaxed in r²SCAN. The orientation and termination were chosen, and the interface was kept sharp."}, "in_the_perfect_crystal": [{"form": "in place of Si", "r²SCAN": {"site_without_the_guest": {"neighbours": "4 Ni at a mean 2.33 Å and 6 Si at a mean 2.69 Å", "Voronoi_volume_A3": 14.0}, "guest_to_neighbours_A": {"Ni": [2.49, 2.49, 2.5, 2.5], "Si": [2.53, 2.54, 2.54, 2.54, 2.54, 2.54]}, "guest_Voronoi_volume_A3": 13.4, "largest_move_of_the_host_A": 0.16, "guest_Bader_charge_e": -0.08}}], "at_the_interface": [{"form": "in place of Si, 2.6 Å from the plane", "such_places_per_nm2": 3.41, "r²SCAN": {"site_without_the_guest": {"neighbours": "4 Ni at a mean 2.35 Å and 6 Si at a mean 2.70 Å", "Voronoi_volume_A3": 14.0}, "guest_to_neighbours_A": {"Si": [2.4, 2.43, 2.48, 2.49, 2.52, 2.73], "Ni": [2.51, 2.52, 2.53, 2.54]}, "guest_Voronoi_volume_A3": 13.1, "largest_move_of_the_host_A": 0.3, "guest_Bader_charge_e": -0.15, "segregation_energy_eV": 0.3}}, {"form": "off its site, 2.4 Å from the plane, with one Si site (the tightest) left empty 2.4 Å away", "such_places_per_nm2": 3.41, "r²SCAN": {"site_without_the_guest": {"neighbours": "4 Ni at a mean 2.32 Å and 6 Si at a mean 2.66 Å", "Voronoi_volume_A3": 13.6}, "guest_off_that_site_A": 2.4, "guest_to_neighbours_A": {"Si": [2.26, 2.29, 2.39, 2.46, 2.75], "Ni": [2.46, 2.54, 2.56]}, "guest_Voronoi_volume_A3": 13.4, "largest_move_of_the_host_A": 1.44, "guest_Bader_charge_e": -0.23, "segregation_energy_eV": 0.46}}, {"form": "in place of Si, 1.0 Å from the plane", "such_places_per_nm2": 1.14, "r²SCAN": {"site_without_the_guest": {"neighbours": "3 Ni at a mean 2.36 Å, 3 Si at a mean 2.50 Å and 3 Ta at a mean 2.73 Å", "Voronoi_volume_A3": 14.2}, "guest_to_neighbours_A": {"Si": [2.38, 2.38, 2.38], "Ni": [2.47, 2.47, 2.47], "Ta": [2.68, 2.68, 2.68]}, "guest_Voronoi_volume_A3": 14.0, "largest_move_of_the_host_A": 0.14, "guest_Bader_charge_e": -0.38, "segregation_energy_eV": 0.48}}, {"form": "in place of Si, 1.1 Å from the plane", "such_places_per_nm2": 3.41, "r²SCAN": {"site_without_the_guest": {"neighbours": "3 Ni at a mean 2.37 Å, 2 Ta at a mean 2.65 Å and 3 Si at a mean 2.56 Å", "Voronoi_volume_A3": 14.6}, "guest_off_that_site_A": 0.39, "guest_to_neighbours_A": {"Si": [2.29, 2.36, 2.45], "Ni": [2.32, 2.52, 2.53], "Ta": [2.4]}, "guest_Voronoi_volume_A3": 14.1, "largest_move_of_the_host_A": 0.39, "guest_Bader_charge_e": -0.43, "segregation_energy_eV": 0.67}}, {"form": "in place of Si, 1.0 Å from the plane", "such_places_per_nm2": 3.41, "r²SCAN": {"site_without_the_guest": {"neighbours": "3 Ni at a mean 2.32 Å, 2 Ta at a mean 2.60 Å and 3 Si at a mean 2.69 Å", "Voronoi_volume_A3": 14.4}, "guest_to_neighbours_A": {"Si": [2.41, 2.45, 2.48], "Ni": [2.41, 2.42, 2.42], "Ta": [2.52, 2.7, 3.04]}, "guest_Voronoi_volume_A3": 13.5, "largest_move_of_the_host_A": 0.31, "guest_Bader_charge_e": -0.53, "segregation_energy_eV": 1.14}}, {"form": "in place of Si, 1.1 Å from the plane (the roomiest site)", "such_places_per_nm2": 1.14, "r²SCAN": {"site_without_the_guest": {"neighbours": "3 Ni at a mean 2.32 Å, 3 Ta at a mean 2.70 Å and 3 Si at a mean 2.75 Å", "Voronoi_volume_A3": 15.0}, "guest_to_neighbours_A": {"Ni": [2.49, 2.49, 2.49], "Ta": [2.62, 2.63, 2.63], "Si": [2.63, 2.64, 2.64]}, "guest_Voronoi_volume_A3": 15.0, "largest_move_of_the_host_A": 0.18, "guest_Bader_charge_e": -0.48, "segregation_energy_eV": 2.35}}], "lowest_form": {"segregation_energy_eV": {"r²SCAN": 0.3, "PBEsol": 0.14, "RPBE": 0.03}, "agreement": "In r²SCAN and PBEsol the guest prefers the bulk. In RPBE the value is within 0.05 eV of zero. They span 0.27 eV, or 90% of the largest."}, "cohesion": {"method": "The cell is parted between its two materials by 13 Å of vacuum, with a dipole correction, and relaxed. The change in the work of separation is the guest's energy on the faces less that in its lowest form at the interface (Rice and Wang's measure), so a positive one strengthens it and a negative one embrittles it. This is ideal brittle parting, with no plasticity, and it matters only as far as the guest gathers there. r²SCAN relaxed 1 of the potential's forms on the faces. The two materials stay joined at the cell's second interface.", "lab_check": "This sort missed its lab check, of the sign of a guest's effect on adhesion. With the guest in the lowest form that counted on either face, r²SCAN (in some cases r²SCAN+rVV10) had the right sign in 12 of 13 cases where it lowers a measured adhesion, and in 6 of 11 where it raises one (3 of 11 before we found values on oxides' faces unsound, and stopped counting them). With the guest kept on the wire's face those were 9 of 13 and 9 of 11. Most of the measurements are loose, and a bare face can be far more reactive than a real one.", "doubts": ["Some of these results are doubtful; see the notes after them."], "with_the_guest_on_the_face_of_the_wire": {"form": "in place of Si, 1.6 Å beneath the outermost plane of the face of NiSi2", "r²SCAN": {"site_without_the_guest": {"neighbours": "4 Ni at a mean 2.33 Å and 6 Si at a mean 2.66 Å", "Voronoi_volume_A3": 13.7}, "guest_to_neighbours_A": {"Si": [2.45, 2.45, 2.46, 2.46, 2.46, 2.47], "Ni": [2.46, 2.51, 2.51, 2.51]}, "guest_Voronoi_volume_A3": 12.5, "largest_move_of_the_host_A": 0.27, "guest_Bader_charge_e": -0.18, "change_in_work_function_eV": 0.2, "segregation_energy_eV": 0.46}, "change_in_work_of_separation_eV_per_guest": {"r²SCAN": 0.16, "PBEsol": 0.11, "RPBE": 0.11}, "at_this_coverage": {"r²SCAN": {"J_m2": 0.03, "percent_of_the_clean_work": 0.8}}, "agreement": "The methods agree on the sign. In r²SCAN, PBEsol and RPBE it raises the work of this parting, which may not be the easiest. They span 0.05 eV, or 31% of the largest."}, "with_the_guest_on_the_face_of_the_other_material": "No form there counted, so there's no value, though that parting may be the easier one.", "notes_on_the_results": {"doubts": ["In r²SCAN, on the faces, the cell without the guest is magnetic, which may be an artefact.", "The clean NiSi2 parts more easily within itself, so this isn't where the joint would break, and its own atoms may also gain by staying on the other face."]}}, "structure": {"about": "The lowest form at the interface, relaxed in r²SCAN, in Å, from the guest outwards. The interface is normal to z.", "cell": [[9.52, 3.298, 0.0], [-7.616, 6.596, 0.0], [0.0, 0.0, 26.968]], "atoms": "Ni 0.00 0.00 0.00; Si 0.00 1.98 -1.36; Si -1.82 0.82 1.39; Si -0.28 -2.06 1.35; Si 1.72 -1.20 -1.34; Ni 1.92 -1.20 1.07; Si 1.83 1.03 1.40; Ni -0.01 -0.06 -2.52; Ni -2.13 -1.27 0.52; Ni -0.04 2.28 1.12; Si -1.85 -1.13 -1.67; Ta -0.24 0.46 3.51; Si 3.71 -0.13 -0.13; Si 1.84 3.23 0.02; Si -1.88 3.22 -0.02; Si 1.88 1.01 -3.19; Si -3.85 -0.06 -0.16; Si -1.92 1.04 -3.19; Si -1.82 -3.42 -0.11; Si 0.04 -2.26 -3.19; Si 1.94 -3.43 1.55; Ni 3.76 2.04 0.52; Ni -3.69 2.11 0.90; Ta 0.70 -2.29 3.66; Ni 1.85 3.20 -2.34; Ni -1.86 3.19 -2.36; Ta -2.17 -1.72 3.50; Ta 2.60 -0.13 3.62; Ni 3.74 -0.11 -2.43; Ni 1.89 -3.36 -2.39; Ni -3.83 -0.01 -2.44; Ni -1.82 -3.39 -2.43; Ni 0.00 -4.55 1.00; Si -3.85 2.19 -1.47; Si 3.80 2.11 -1.71; Si 0.10 -4.46 -1.42; Si -0.19 4.47 1.53; Ta 1.61 2.65 3.57; Si -3.88 -2.29 1.44; Si 4.03 -2.02 1.44; Si 0.01 -0.07 -4.77; Ta -3.17 1.01 3.61; Ta -1.24 3.15 3.60; N 1.01 -0.64 5.07; Si 0.02 4.31 -3.16; N -1.86 -0.09 5.01; Si -3.79 -2.27 -3.11; Si 3.79 -2.31 -3.13; N 0.04 2.09 5.04; Si -5.52 0.70 1.46; Ni 5.73 -1.08 0.46; Ta 3.54 -2.91 3.68; N -0.92 -2.82 5.08; Ta -1.20 -4.46 3.67; Ni -1.93 1.02 -5.55; Ni 1.94 1.01 -5.55; Si 1.89 3.20 -4.68; Si -1.88 3.20 -4.69; N 2.87 1.54 5.04; Ni 0.03 -2.26 -5.57; Si 3.80 -0.11 -4.72; Si -3.82 -0.05 -4.73; Si 5.71 -1.15 -1.75; Si 1.91 -3.38 -4.70; Si -1.85 -3.37 -4.72; Ta -5.09 -1.20 3.54; N -2.81 2.62 5.11; N 1.94 -3.40 5.13; N 3.87 -1.22 5.07; Ta -0.28 0.45 6.49; Ta 5.46 -0.71 3.50; Si 0.01 2.12 -6.22; Si -5.76 1.05 -3.14; N -3.77 -2.31 4.99; Si -1.90 -1.20 -6.29; Si 1.95 -1.20 -6.33; Ta 0.67 -2.29 6.52; N -4.75 0.43 5.08; Ta 2.58 -0.10 6.50; Ni -3.80 -2.29 -5.43; Ni 0.01 4.33 -5.52; Ta -2.19 -1.75 6.48; Ni 3.84 -2.32 -5.51; Ta 1.62 2.64 6.51; Ta -6.05 1.56 3.70; Ta -3.14 0.98 6.51; Ta -1.23 3.19 6.51; Si 3.84 2.11 -6.29; Si -3.84 2.10 -6.33; Si 0.01 -4.45 -6.34; Ta 3.53 -2.85 6.52; Ta -1.24 -4.50 6.52; Ni -5.76 1.01 -5.51; N 0.98 -0.64 7.95; Si -1.92 1.00 -7.86; Si 1.95 0.99 -7.86; N -1.87 -0.11 7.95; Si 0.03 -2.28 -7.89; N 0.03 2.09 7.97; Ta -5.05 -1.21 6.49; Ta 5.43 -0.65 6.48; N -0.93 -2.84 7.95; Si 5.72 -1.17 -6.28; N 6.71 -1.77 5.05; N 2.89 1.55 7.96; Ni 0.02 2.11 -8.48; N -2.81 2.63 7.96; N 1.94 -3.40 7.94; N 3.85 -1.19 7.95; Ni -1.92 -1.21 -8.62; Si -3.79 -2.29 -7.79; Si 0.03 4.34 -7.85; Ni 1.97 -1.22 -8.69; Ta -6.00 1.54 6.53; Si 3.84 -2.31 -7.86; N -3.77 -2.30 7.95; N -7.61 0.99 5.12; N -4.72 0.43 7.95; Si 0.01 -0.08 -9.30; Ta -0.28 0.45 9.43; Ta 0.66 -2.29 9.37; Ni 3.87 2.09 -8.63; Ni -3.84 2.09 -8.69; Ta 2.58 -0.09 9.41; Si -5.72 1.01 -7.86; Ni 0.02 -4.45 -8.70; Ta -2.19 -1.75 9.42; Ta 1.61 2.65 9.44; Ta -3.13 0.98 9.41; Si -1.87 3.20 -9.30; Si 1.91 3.18 -9.31; Ta -1.23 3.19 9.44; Si -3.78 -0.09 -9.50; Si 3.84 -0.09 -9.49; Si -1.89 -3.39 -9.49; Si 1.92 -3.39 -9.63; Ni 5.73 -1.15 -8.62; Ta 3.53 -2.85 9.37; Ta -1.25 -4.50 9.41; N 6.69 -1.75 7.96; Ta -5.05 -1.21 9.42; Ta 5.43 -0.65 9.42; N 1.01 -0.63 10.83; Si 0.03 2.10 -10.80; N -1.85 -0.11 10.87; N -7.60 0.99 7.96; N 0.03 2.10 10.93; Si -1.90 -1.20 -10.97; N -0.93 -2.83 10.82; Ta -6.01 1.54 9.38; Si 1.95 -1.22 -11.09; N 2.88 1.57 10.87; N 1.93 -3.40 10.72; N -2.82 2.61 10.83; Ni -0.02 -0.06 -11.53; N 3.86 -1.20 10.82; N -3.78 -2.30 10.90; Si 3.85 2.07 -10.97; N -4.74 0.43 10.82; Si -3.80 2.09 -11.09; Si 0.04 -4.48 -11.09; Ni 1.92 3.13 -11.53; Ni -1.81 3.22 -11.53; Ta -0.21 0.41 12.41; Ni -3.74 -0.12 -11.85; Ta 0.73 -2.31 12.19; Si 5.76 -1.18 -10.97; Ni 3.84 -0.06 -11.85; Ni -1.91 -3.42 -11.85; Ta 2.62 -0.07 12.29; Si -0.12 -2.16 -12.48; Si 1.76 1.04 -12.51; Si -1.75 1.13 -12.51; Ta -2.15 -1.79 12.37; Ta -3.14 0.93 12.29; Ni 1.93 -3.40 -12.14; Ta 1.61 2.74 12.41; Ta -1.31 3.15 12.41; N 6.68 -1.76 10.87; Ta 3.48 -2.90 12.19; Ta -1.30 -4.47 12.29; Si 0.08 4.12 -12.51; N -7.62 1.01 10.83; Si -3.78 -2.30 -12.52; Si 4.04 -2.24 -12.48; Ta -5.04 -1.14 12.37; Ta 5.37 -0.67 12.37; Ta -6.02 1.61 12.19; Si -5.73 0.80 -12.48"}, "run_times": ["relaxations with the learned potential PET-MAD, which propose the guest's sites, 3 runs (96 to 189 atoms): 39 to 671 s each on 16 vCPUs (AMD EPYC, Intel Xeon).", "r²SCAN relaxation, 6 runs (96 to 189 atoms): 94 to 857 s each on 8 vCPUs (AMD EPYC, Intel Xeon).", "r²SCAN single point, with a search for lower electronic states, in the DFT code (96 atoms): 442 s on 8 vCPUs (AMD EPYC).", "r²SCAN single point, with a search for lower electronic states, in the DFT code, 2 runs (96 to 189 atoms): 287 to 1,653 s each on 16 vCPUs (AMD EPYC).", "PBEsol stresses of the perfect crystal, for its lattice, in the DFT code (3 atoms): 6 s on 16 vCPUs (AMD EPYC).", "PBEsol single point, with a search for lower electronic states, in the DFT code, 2 runs (96 atoms): 231 to 261 s each on 8 vCPUs (AMD EPYC).", "RPBE stresses of the perfect crystal, for its lattice, in the DFT code (3 atoms): 6 s on 16 vCPUs (AMD EPYC).", "RPBE single point, with a search for lower electronic states, in the DFT code, 2 runs (96 atoms): 277 to 314 s each on 8 vCPUs (AMD EPYC, Intel Xeon).", "r²SCAN relaxation, 7 runs (189 atoms): 541 to 1,600 s each on 16 vCPUs (AMD EPYC, Intel Xeon, Intel Xeon Platinum 8259CL).", "r²SCAN relaxation, in which at least one calculation stopped for want of memory, 3 runs: 957 to 1,660 s each on 16 vCPUs (AMD EPYC, Intel Xeon).", "r²SCAN relaxation, 2 runs (189 atoms): 602 to 910 s each on 32 vCPUs (AMD EPYC).", "r²SCAN relaxation (189 atoms): 27 s on one H200.", "r²SCAN single point, with a search for lower electronic states, in the DFT code, 7 runs (189 atoms): 43 to 302 s each on one H200.", "PBEsol single point, with a search for lower electronic states, in the DFT code, 2 runs (189 atoms): 31 to 49 s each on one H200.", "PBEsol single point, with a search for lower electronic states, in the DFT code (189 atoms): 946 s on 16 vCPUs (AMD EPYC).", "RPBE single point, with a search for lower electronic states, in the DFT code, 2 runs (189 atoms): 33 to 52 s each on one H200.", "RPBE single point, with a search for lower electronic states, in the DFT code (189 atoms): 901 s on 16 vCPUs (AMD EPYC).", "r²SCAN single point, with a search for lower electronic states, in the DFT code, in which at least one calculation stopped for want of memory (189 atoms): 19,404 s on 60 vCPUs (Intel Xeon).", "r²SCAN single point, with a search for lower electronic states, in the DFT code (189 atoms): 16,699 s on 32 vCPUs (AMD EPYC).", "PBEsol single point, with a search for lower electronic states, in the DFT code (189 atoms): 50 s on one H100.", "RPBE single point, with a search for lower electronic states, in the DFT code (189 atoms): 51 s on one H100."]}